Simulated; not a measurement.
{"film": "amorphous In–Ga–Zn oxide (In:Ga:Zn = 3:2:1)", "defect": "an oxygen vacancy", "method": "Plane-wave PAW DFT in VASP 6.6.1, with the potentials In_d, Ga_d_GW, Zn, O and H, at 450 eV, in a periodic amorphous cell of about 72 metal atoms, made self-consistent at the one k-point (¼, ¼, ¼). Each run begins with a rough one in PBEsol, which in a charged cell gives a BRMIX warning, as it starts from neutral atoms. Every run is a single point at a structure that r²SCAN relaxed in our DFT code, in a cell that a learned potential had quenched. A defect's structure is a minimum from a search about one site. It needn't be the lowest there, nor its charge the stable one. The cell has one defect for about 100 O, and a uniform background cancels any charge. Its O are matched to the perfect film's by the least movement, which also names any vacant site, and a distance from the defect is from the nearest of that site and its H. r²SCAN and LAK are meta-GGAs, and HSE06 is a screened hybrid. A quadrupole coupling, as NMR sees it, is C_Q = eQV_zz/h, where V_zz is the largest principal value in size of the electric field gradient at the nucleus, with the atoms at rest and no spin. η is that tensor's asymmetry, from 0 to 1, and near 1 the sign of C_Q means little. Q is 2.85783 for ²H, −25.58 for ¹⁷O, 772 for ¹¹⁵In, 107 for ⁷¹Ga and 122 for ⁶⁷Zn, in mb (Pyykkö, Mol. Phys. 116, 1328, 2018), the last good to 8%. The cores are frozen, so their polarisation is left out. The atoms described are any H, any hydroxyl's O, the nearest metal to any H on metal and, where electrons are trapped, the nearby metal or pair of metals whose spheres gain most s electrons in r²SCAN. Beside an H, those must also match the metals that hold the electrons in our DFT code. If that leaves no O or no metal, the most changed one is added, which is that within 4 Å whose 1s level the defect moves most, up or down. In, Ga and Zn count as bonded to O within 2.65, 2.35 and 2.5 Å, and to H within 2.45, 2.2 and 2.25, and H to O within 1.3.", "film's_making": "The film is modelled by 8 cubic, periodic and stoichiometric cells of 174 atoms, with no surface and no hydrogen of their own. A learned potential cooled each from a melt, at 10 K/ps from 1,900 to 700 K, at no pressure. r²SCAN relaxed the cells to zero pressure, though a cube keeps a shear stress of about 1 GPa, and aged them: it put a vacancy (neutral, and +2) or a proton at each O, or a hydride beside each metal atom, relaxed, undid that and relaxed again, and kept any form that was over 0.04 eV lower with no O–O or metal–metal bond. A wider search can still find lower ones. A sputtered or ALD film isn't made so, and its structure may differ.", "known_errors": "Against PySCF's r²SCAN with all electrons in 11 small molecules, the gradients at In, Ga and Zn were on average 10 to 12% too small with the usual potentials, and 2 to 4% with semicore ones, which free the next s and p shells. With either they were about 4% too small at O, and 3% too large at H. In four cells of amorphous InGaZnO₄, semicore potentials raised In's by 10%, Ga's by 9% and Zn's by 4%. No value here is corrected for that. In five defects' cells with the usual potentials, a cutoff of 600 eV or four k-points moved an element's in r²SCAN by under 1% on average. No larger cell was tried, and no second code has repeated a film.", "lab_check": "Against seven measured couplings of Zn, Ga and O in crystalline oxides and hydroxides, r²SCAN's median miss was 20%, which misses our bar of 15%, LAK's 20% and HSE06's 18%. r²SCAN's were 20 to 26% too small at three Ga, 43% at the one Zn, and up to 17% too large at three O. With semicore potentials, which we tried afterwards, its median miss was 18%. We found none at In or H, or in a film.", "series": "Quadrupole couplings: oxygen vacancies in amorphous In–Ga–Zn oxide (In:Ga:Zn = 3:2:1)", "cell": {"name": "cell 5, site 117", "atoms_with_no_defect": "In36 Ga24 Zn12 O102", "side_Å": 12.98, "film's_density_g/cm³": 6.15}, "charge": "+2", "metals_about_the_vacant_site_in_the_perfect_film": "In2GaZn", "atoms_within_4_Å_of_the_defect_or_described_below,_by_their_numbers_in_this_cell,_xyz_in_Å": "the vacant site: 0.00 0.00 0.00; O 101: -0.31 1.39 0.49; O 113: 0.84 -1.22 0.38; Ga 47: -0.65 -1.87 -0.48; In 0: -0.75 -0.27 1.96; Zn 70: -1.53 1.15 -1.01; In 35: 1.82 1.08 0.54; O 83: -1.58 -0.66 -1.79; O 85: -1.86 -1.70 0.90; O 76: 1.17 0.09 2.68; O 105: 0.87 0.31 -3.19; In 5: 2.17 -1.70 2.02; O 147: 3.46 -0.24 0.91; Ga 43: -0.76 -0.48 -3.52; O 102: -2.51 0.87 2.50; O 145: 2.77 2.13 -1.10; O 133: -1.25 2.34 -2.55; In 34: -2.06 2.70 1.47; O 171: -3.02 2.16 -0.27; O 91: -0.95 -3.47 -1.23; O 162: 1.94 2.66 2.07; O 172: 1.54 -2.67 -2.40; Ga 37: 2.10 -1.10 -3.20", "nuclei": [{"nucleus": "¹⁷O of atom 83", "is": "the most changed O within 4 Å", "neighbours_(and_how_many_O_each_metal_has)": "Ga at 1.93 Å (4 O), Zn at 1.97 Å (4 O), Ga at 2.00 Å (4 O), In at 2.21 Å (5 O)", "from_the_defect_Å": 2.47, "in_the_perfect_film": "Ga at 1.89 Å (4 O), Zn at 2.05 Å (5 O), Ga at 2.08 Å (5 O), In at 2.14 Å (5 O)", "moved_from_there_Å": 0.19, "in_the_perfect_film_in_r²SCAN": {"C_Q_MHz": 2.83, "η": 0.58}, "C_Q_MHz": {"r²SCAN": 1.82, "LAK": 1.76, "HSE06": 1.92}, "η": {"r²SCAN": 0.73, "LAK": 0.74, "HSE06": 0.69}}, {"nucleus": "¹¹⁵In of atom 35", "is": "the most changed metal within 4 Å", "neighbours": "O at 2.14, 2.15, 2.16, 2.20, 2.45 and 2.51 Å; nearest metal In at 3.17 Å", "from_the_defect_Å": 2.19, "in_the_perfect_film": "O at 2.08, 2.11, 2.13, 2.17 and 2.23 Å; nearest metal Zn at 3.10 Å", "moved_from_there_Å": 0.38, "in_the_perfect_film_in_r²SCAN": {"C_Q_MHz": 223, "η": 0.96}, "C_Q_MHz": {"r²SCAN": -183, "LAK": -182, "HSE06": -193}, "η": {"r²SCAN": 0.84, "LAK": 0.82, "HSE06": 0.86}}], "other_atoms_within_4_Å": {"columns": "the atom (and its neighbours), its distance from the defect in Å, C_Q in MHz in the perfect film in r²SCAN, the same here in r²SCAN, LAK and HSE06, and η here in r²SCAN", "rows": ["O 101 (In3Zn, was In3Zn2) 1.50 -2.88 -2.76 -2.58 -2.91 0.90", "O 113 (In3Ga) 1.53 3.13 -4.79 -4.46 -4.99 0.68", "Ga 47 (4 O, was 5 O) 2.04 -28.6 -24.6 -24.7 -25.8 0.91", "In 0 (6 O) 2.12 -209 -186 -185 -195 0.84", "Zn 70 (4 O, was 5 O) 2.17 -12.2 14.1 14.3 14.4 0.32", "O 85 (In2Ga, was In2Ga2) 2.67 -2.22 3.46 3.17 3.67 0.56", "O 76 (In4, was In3) 2.92 5.29 -3.55 -3.34 -3.69 0.87", "O 105 (Ga2Zn) 3.32 5.71 5.71 5.27 5.95 0.26", "In 5 (5 O, was 4 O) 3.42 -241 -300 -294 -320 0.95", "O 147 (In4, was In3) 3.58 4.70 2.04 1.97 2.15 0.78", "Ga 43 (4 O) 3.64 7.2 13.5 13.6 14.4 0.50", "O 102 (In2GaZn) 3.65 2.80 -3.02 -2.92 -3.08 0.78", "O 145 (In2Ga) 3.66 4.34 5.23 4.86 5.47 0.72", "O 133 (In2Zn2) 3.68 -1.81 -1.69 -1.67 -1.75 0.55", "In 34 (6 O) 3.70 283 245 243 254 0.75", "O 171 (In2Zn, was In2GaZn) 3.72 -1.95 3.29 3.06 3.45 0.52", "O 91 (Ga2Zn) 3.80 5.74 5.23 4.84 5.46 0.22", "O 162 (In2GaZn) 3.89 -3.89 -3.15 -3.07 -3.17 0.60", "O 172 (InGa2) 3.91 -3.88 4.19 3.89 4.40 0.74", "Ga 37 (4 O) 3.99 15.1 9.9 9.9 10.5 0.35"]}, "run_times": ["r²SCAN ground state, with core levels and field gradients, in VASP, 2 runs (173 to 174 atoms): 596 to 616 s each on 16 vCPUs (Intel Xeon).", "LAK ground state, with core levels and field gradients, in VASP (173 atoms): 942 s on 16 vCPUs (AMD EPYC).", "HSE06 ground state, with core levels and field gradients, in VASP (173 atoms): 2,926 s on 16 vCPUs (Intel Xeon)."]}